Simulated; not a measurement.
{"material": "amorphous SiO₂/largely crystalline HfO₂ with an oxide layer of 50% Nb and 50% Ti", "family": "dipole layers between amorphous silica and largely crystalline hafnia", "design": {"dopant": "Nb", "codopant": "Ti", "share": 50}, "added_cations_1e14_per_cm2": {"Nb": 3.63, "Ti": 3.63}, "method": "Learned potentials made this structure. NEP89 quenched the two films, and PET-MAD relaxed them, and then, with every mass set to 25 u, melted the middle of the stack at 5000 K, held it at 3200 K for 4.5 ps, cooled it to 1400 K in 9 ps and then to 100 K, and relaxed it. r²SCAN at 500 eV (PAW, Γ point, dipole correction) then relaxed it for up to 12 steps, towards 0.12 eV/Å. Atoms tagged 0 stayed where the potentials put them, and those tagged 2 moved as one body. The undoped stacks' and crystalline oxides' values were calculated beforehand in the DFT code, with the same PAW files. A threshold shift is the vacuum step of a blank, which is the same stack with a layer of HfO₂, less this stack's.", "check_against_measurements": "This method missed its check: for six elements, differences between mean shifts were 0.32 V off, where 0.25 was allowed and predicting no change gives 0.44. That supports a large change's direction, and not its size. The other quantities are unchecked. No measured shift was compared for Nb. Measured with Ti alone, in other stacks: about +0.25 V for 1 nm of its oxide (Maeng et al., Applied Physics Letters 96, 082905, 2010).", "limits": "There is no silicon channel, gate metal or fixed charge, and the layer was put at the interface by hand. The potentials have no explicit long-range electrostatics. PET-MAD's energies favour large dipoles more than r²SCAN's do, so it probably exaggerates differences between layers. The slab's free faces can set its gap. The melt's height is fixed by an assumed volume for each oxide, which the added thickness mostly repeats.", "note": "This is one small glass. Its step scatters from glass to glass by 0.6 to 1.2 V, depending on the layer, so only the mean of many is a prediction. A state's shares are as the DFT code divides it among the atoms, and another division would give other shares.", "zero_of_the_shifts": "The blank only adds HfO₂ to HfO₂, which should shift nothing, yet its vacuum step lies 0.26 ± 0.05 V from that of the stack with no layer, for an unknown cause. So the zero of these shifts is unsure by about that much, and those from the blank were mostly more negative than the measured ones. This layer's mean shift is negative from the blank and positive from the stack with no layer, so the calculation doesn't show which way it moves a threshold.", "threshold_shift_of_all_cells_V": {"mean": -0.101, "standard_error": 0.06, "cells": 127, "mean_from_the_stack_with_no_layer": 0.162}, "r2SCAN": {"vacuum_step_hafnia_less_silica_eV": -1.6, "slab_gap_eV": 3.19, "highest_filled_state_shares": {"O": 0.94, "Si": 0.0, "Hf": 0.06, "Nb": 0.0, "Ti": 0.0}, "lowest_empty_state_shares": {"O": 0.3, "Si": 0.0, "Hf": 0.05, "Nb": 0.48, "Ti": 0.17}, "threshold_shift_V": -0.09, "largest_force_left_eV_per_angstrom": 0.25, "dopants": {"Nb": {"effective_coordination_number": 4.53, "oxygen_bond_angstrom": 1.899, "share_of_its_oxygens_on_Si": 0.17, "share_of_its_oxygens_on_Hf": 0.44}, "Ti": {"effective_coordination_number": 3.99, "oxygen_bond_angstrom": 1.845, "share_of_its_oxygens_on_Si": 0.14, "share_of_its_oxygens_on_Hf": 0.36}}, "Si_O_Si_bridges": 45, "oxygens_on_one_Si": 7, "O_O_bonds": 0}, "structure_from_the_learned_potentials": {"cell_angstrom": [10.5, 10.5, 29.0], "elements": "O O O O O O O O O Si O O Si Si O Si Si Si O O O O O O O Si O O O O O Si O O O O O O O O O O Si Si Si O Si O O O Si O O O Si Si O O Si Si Si O Si O Si Si O O Si O Si Si O Hf O O O O O O O Hf Hf O O O Hf Hf O Hf O O O Hf Hf O Hf O O O Hf O O O O O O Hf O O O O Hf O O Hf O Hf Hf O O O O Hf O Hf O O O O O Hf O Hf Hf O Hf Hf O Hf O Hf O O O Nb O O Nb O Ti O Nb O Ti O O O O O O Ti O O Nb O O O O Ti", "tags": "10010001001010111010110111011000110111100011001000000010111011111011000022212112122111212112221111111212121121222111112212211211122222122122212211111111111111111111111111", "positions_angstrom": [[3.254, 2.321, 9.684], [7.977, 2.748, 6.749], [0.426, 9.484, 7.331], [7.803, 9.725, 15.201], [2.584, 2.646, 5.621], [4.185, 0.449, 6.083], [9.515, 9.741, 5.145], [1.535, 5.667, 9.705], [2.039, 4.202, 7.648], [7.746, 1.691, 7.944], [10.388, 10.208, 12.051], [6.371, 1.012, 7.488], [2.452, 0.986, 9.326], [0.568, 9.525, 5.705], [2.265, 4.387, 13.912], [5.305, 5.097, 9.579], [1.261, 5.342, 11.263], [9.56, 9.828, 8.119], [5.33, 0.96, 10.226], [1.297, 8.131, 5.207], [8.308, 6.192, 10.052], [3.278, 10.106, 9.595], [8.597, 4.931, 5.508], [9.003, 8.019, 11.78], [7.687, 2.174, 9.498], [2.538, 3.035, 12.931], [0.085, 3.268, 6.12], [6.639, 3.56, 15.576], [5.354, 6.326, 10.67], [8.351, 9.051, 7.364], [9.152, 0.88, 7.949], [5.559, 10.349, 6.741], [3.902, 2.407, 12.201], [10.167, 5.419, 11.608], [2.138, 6.81, 7.383], [1.143, 0.979, 10.239], [9.653, 9.323, 9.637], [7.274, 2.675, 12.068], [1.872, 3.893, 11.613], [9.245, 4.48, 8.091], [2.243, 1.184, 7.774], [7.773, 6.522, 7.459], [8.907, 6.416, 11.53], [5.142, 7.73, 11.466], [9.147, 3.828, 6.583], [1.614, 5.299, 5.325], [4.499, 2.334, 10.693], [8.038, 7.598, 5.122], [1.598, 0.23, 5.372], [6.657, 4.666, 8.718], [1.607, 3.85, 6.129], [4.051, 5.562, 8.641], [10.165, 6.702, 6.488], [6.602, 9.758, 5.601], [8.092, 1.765, 11.022], [1.216, 6.734, 6.048], [1.368, 1.749, 12.913], [6.077, 7.621, 12.795], [4.901, 9.986, 9.522], [2.69, 1.112, 6.204], [6.576, 6.356, 13.631], [1.736, 9.579, 13.882], [9.204, 9.517, 11.181], [5.611, 8.899, 10.469], [0.426, 1.195, 11.666], [8.066, 5.465, 8.639], [5.169, 3.761, 10.45], [7.992, 0.118, 11.218], [8.619, 6.443, 6.086], [5.19, 9.317, 7.972], [2.451, 5.576, 8.396], [8.099, 9.102, 5.752], [5.759, 3.8, 22.061], [4.289, 7.301, 23.448], [2.994, 2.054, 23.823], [4.009, 4.682, 15.895], [5.436, 9.051, 23.874], [7.08, 5.723, 20.252], [5.623, 8.955, 16.633], [8.288, 3.802, 21.871], [2.49, 0.258, 18.164], [6.876, 5.551, 22.352], [1.625, 2.054, 22.348], [7.413, 1.973, 20.07], [1.839, 5.478, 20.196], [6.838, 3.902, 18.251], [1.626, 9.053, 22.346], [7.365, 5.167, 16.705], [0.187, 2.051, 23.875], [8.498, 10.42, 19.688], [1.974, 9.211, 20.299], [2.994, 9.056, 23.821], [2.992, 5.557, 23.822], [4.289, 0.301, 23.451], [3.43, 0.354, 19.892], [9.977, 0.674, 18.737], [8.333, 4.011, 19.711], [9.672, 5.462, 20.252], [5.748, 1.403, 14.681], [2.056, 3.697, 18.278], [5.768, 7.18, 19.563], [3.039, 7.303, 21.864], [9.68, 9.08, 20.456], [5.434, 5.55, 23.874], [4.588, 2.418, 17.063], [8.243, 5.554, 23.827], [8.303, 8.912, 18.118], [7.63, 3.752, 13.708], [0.509, 3.803, 22.062], [10.036, 3.258, 18.869], [0.51, 7.303, 22.061], [0.187, 9.052, 23.874], [9.54, 7.302, 23.454], [1.069, 5.446, 16.571], [1.953, 1.903, 20.171], [0.477, 5.084, 18.601], [6.644, 6.829, 17.771], [0.995, 1.756, 18.254], [4.288, 3.8, 23.452], [8.289, 0.302, 21.869], [4.24, 5.8, 19.481], [8.245, 2.054, 23.828], [8.29, 7.301, 21.869], [5.976, 2.007, 18.501], [7.402, 1.151, 17.298], [6.876, 2.053, 22.354], [7.008, 8.772, 20.223], [2.887, 7.948, 17.516], [7.998, 5.857, 12.796], [3.039, 0.303, 21.865], [5.761, 0.303, 22.061], [9.542, 0.301, 23.452], [0.51, 0.302, 22.057], [1.624, 5.554, 22.348], [2.478, 7.477, 19.527], [5.436, 2.051, 23.878], [6.877, 9.052, 22.351], [9.102, 7.379, 19.795], [5.763, 7.301, 22.06], [9.539, 3.802, 23.455], [8.245, 9.055, 23.826], [3.318, 3.988, 19.78], [3.036, 3.803, 21.867], [0.186, 5.553, 23.876], [8.846, 4.85, 15.094], [2.314, 7.894, 13.349], [4.286, 8.587, 19.497], [6.806, 6.719, 15.202], [7.367, 1.058, 15.417], [0.809, 6.771, 14.356], [4.71, 2.986, 15.455], [3.374, 7.081, 14.631], [3.928, 9.475, 17.277], [5.91, 4.891, 13.547], [10.153, 6.124, 15.535], [9.123, 7.483, 16.06], [9.659, 2.149, 11.365], [3.745, 8.249, 12.104], [0.469, 7.187, 18.866], [4.507, 2.334, 19.9], [9.013, 5.402, 17.795], [2.565, 5.499, 15.276], [3.153, 2.261, 14.486], [1.052, 1.344, 16.182], [7.487, 8.386, 16.526], [8.571, 2.067, 14.467], [1.807, 6.66, 11.999], [5.033, 0.198, 18.551], [3.373, 10.32, 15.727], [2.049, 0.753, 14.853]]}, "structure_after_r2SCAN": {"cell_angstrom": [10.5, 10.5, 29.0], "elements": "O O O O O O O O O Si O O Si Si O Si Si Si O O O O O O O Si O O O O O Si O O O O O O O O O O Si Si Si O Si O O O Si O O O Si Si O O Si Si Si O Si O Si Si O O Si O Si Si O Hf O O O O O O O Hf Hf O O O Hf Hf O Hf O O O Hf Hf O Hf O O O Hf O O O O O O Hf O O O O Hf O O Hf O Hf Hf O O O O Hf O Hf O O O O O Hf O Hf Hf O Hf Hf O Hf O Hf O O O Nb O O Nb O Ti O Nb O Ti O O O O O O Ti O O Nb O O O O Ti", "tags": "10010001001010111010110111011000110111100011001000000010111011111011000022212112122111212112221111111212121121222111112212211211122222122122212211111111111111111111111111", "positions_angstrom": [[3.223, 2.188, 9.771], [7.977, 2.748, 6.749], [0.426, 9.484, 7.331], [7.991, 9.107, 14.958], [2.584, 2.646, 5.621], [4.185, 0.449, 6.083], [9.515, 9.741, 5.145], [1.595, 5.62, 9.738], [2.039, 4.202, 7.648], [7.746, 1.691, 7.944], [10.376, 10.108, 12.05], [6.371, 1.012, 7.488], [2.426, 0.885, 9.32], [0.568, 9.525, 5.705], [2.442, 4.052, 13.98], [5.293, 5.032, 9.564], [1.336, 5.17, 11.26], [9.56, 9.828, 8.119], [5.344, 0.85, 10.203], [1.297, 8.131, 5.207], [8.344, 6.151, 10.054], [3.258, 10.006, 9.591], [8.597, 4.931, 5.508], [9.078, 7.891, 11.778], [7.687, 2.131, 9.502], [2.601, 2.806, 12.905], [0.085, 3.268, 6.12], [6.742, 3.177, 15.396], [5.391, 6.205, 10.694], [8.351, 9.051, 7.364], [9.152, 0.88, 7.949], [5.559, 10.349, 6.741], [4.008, 2.274, 12.227], [10.249, 5.297, 11.55], [2.138, 6.81, 7.383], [1.08, 0.86, 10.183], [9.683, 9.236, 9.607], [7.177, 2.428, 12.02], [1.913, 3.725, 11.636], [9.245, 4.48, 8.091], [2.243, 1.184, 7.774], [7.773, 6.522, 7.459], [8.99, 6.29, 11.516], [5.235, 7.591, 11.511], [9.147, 3.828, 6.583], [1.614, 5.299, 5.325], [4.534, 2.222, 10.688], [8.038, 7.598, 5.122], [1.598, 0.23, 5.372], [6.657, 4.666, 8.718], [1.607, 3.85, 6.129], [4.051, 5.562, 8.641], [10.165, 6.702, 6.488], [6.602, 9.758, 5.601], [8.085, 1.61, 10.989], [1.216, 6.734, 6.048], [1.442, 1.555, 12.848], [6.221, 7.394, 12.804], [4.886, 9.884, 9.537], [2.69, 1.112, 6.204], [6.686, 6.042, 13.546], [1.737, 9.242, 13.751], [9.24, 9.385, 11.154], [5.589, 8.782, 10.483], [0.423, 1.08, 11.642], [8.066, 5.465, 8.639], [5.138, 3.658, 10.365], [8.001, -0.036, 11.156], [8.619, 6.443, 6.086], [5.19, 9.317, 7.972], [2.451, 5.576, 8.396], [8.099, 9.102, 5.752], [6.158, 2.814, 21.946], [4.689, 6.314, 23.333], [3.393, 1.067, 23.708], [4.236, 4.188, 15.927], [5.835, 8.064, 23.758], [7.494, 4.817, 20.127], [5.738, 8.125, 16.316], [8.688, 2.815, 21.756], [2.73, -0.696, 18.063], [7.275, 4.564, 22.236], [2.024, 1.067, 22.233], [7.738, 1.046, 19.89], [2.233, 4.492, 20.086], [7.167, 3.07, 18.115], [2.025, 8.066, 22.231], [7.65, 4.535, 16.701], [0.586, 1.064, 23.76], [8.841, 9.453, 19.612], [2.336, 8.228, 20.189], [3.394, 8.069, 23.705], [3.392, 4.57, 23.707], [4.688, -0.686, 23.336], [3.772, -0.576, 19.738], [10.298, -0.227, 18.692], [8.66, 3.048, 19.565], [10.11, 4.392, 20.246], [5.83, 0.892, 14.582], [2.381, 2.767, 18.168], [6.081, 6.314, 19.504], [3.438, 6.316, 21.748], [9.984, 8.016, 20.141], [5.833, 4.563, 23.758], [4.849, 1.878, 17.08], [8.643, 4.567, 23.712], [8.11, 8.712, 17.843], [7.729, 3.459, 13.621], [0.908, 2.816, 21.946], [10.311, 2.348, 18.628], [0.909, 6.316, 21.945], [0.587, 8.066, 23.758], [9.939, 6.315, 23.338], [1.287, 4.733, 16.517], [2.314, 0.958, 20.068], [0.842, 4.127, 18.506], [6.951, 6.159, 17.732], [1.283, 0.846, 18.183], [4.687, 2.813, 23.336], [8.689, -0.684, 21.754], [4.609, 4.87, 19.385], [8.645, 1.068, 23.713], [8.69, 6.314, 21.754], [6.297, 1.129, 18.306], [7.647, 0.678, 16.857], [7.276, 1.066, 22.238], [7.349, 7.817, 20.14], [3.131, 6.982, 17.354], [8.14, 5.632, 12.758], [3.438, -0.684, 21.75], [6.16, -0.684, 21.946], [9.941, -0.686, 23.337], [0.91, -0.684, 21.942], [2.024, 4.567, 22.232], [2.812, 6.519, 19.385], [5.835, 1.065, 23.763], [7.276, 8.065, 22.236], [9.435, 6.209, 19.731], [6.162, 6.315, 21.945], [9.938, 2.815, 23.34], [8.644, 8.068, 23.711], [3.7, 3.031, 19.634], [3.436, 2.816, 21.752], [0.586, 4.566, 23.761], [9.088, 4.346, 15.076], [2.479, 7.562, 13.444], [4.611, 7.708, 19.263], [7.058, 6.181, 15.122], [7.538, 0.485, 15.042], [1.02, 6.462, 14.529], [4.864, 2.454, 15.447], [3.622, 6.687, 14.639], [4.105, 8.593, 17.058], [6.013, 4.605, 13.358], [10.401, 5.592, 15.589], [9.298, 6.798, 16.327], [9.637, 2.042, 11.378], [3.856, 8.048, 12.211], [0.834, 6.185, 18.812], [4.872, 1.368, 19.8], [9.269, 4.648, 17.923], [2.854, 5.118, 15.37], [3.28, 1.811, 14.522], [1.243, 0.642, 16.14], [7.65, 7.835, 16.327], [8.643, 1.647, 14.157], [1.935, 6.399, 12.102], [5.261, -0.636, 18.233], [3.521, 9.595, 15.588], [2.284, 0.234, 14.798]]}, "run_times": ["melt and quench of 2 cells with the learned potential PET-MAD, 64 runs (170 atoms): 3,146 to 6,176 s each on 4 vCPUs (AMD EPYC, Intel Xeon).", "r²SCAN relaxation, 128 runs (170 atoms): 121 to 944 s each on 16 vCPUs (AMD EPYC, Intel Xeon).", "HSE06 single point, 4 runs (170 atoms): 525 to 1,645 s each on 16 vCPUs (AMD EPYC, Intel Xeon)."]}